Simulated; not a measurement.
{"formula": "RbCo2CrCl8", "space_group": "R-3", "property": "effective masses", "method": {"name": "r²SCAN+U+rVV10 without spin–orbit coupling or phonons, as the bare bands' conductivity masses, averaged over each edge's carriers at 300 K", "program": "The DFT code and BoltzTraP2 26.3.1"}, "notes": ["A carrier's mass is the harmonic mean over directions.", "The distance to the next band is the least at one k-point, among the states within 0.1 eV of the edge.", "A density-of-states mass is that of one band with both spins which would hold as many carriers.", "The moments are held in their order, which a real crystal may have lost at 300 K. Another order, even of nearly the same energy, can halve or double a heavy mass.", "Values are capped at 50 mₑ. A heavier mass is only rough, and the interpolation's noise can make it far too light.", "These masses can depend strongly on the U, and with the same U two codes differed by a quarter in one of our tests. Real carriers in such a crystal may hop as small polarons, which are left out.", "Coordinates of k are in the reciprocal axes of the conventional cell.", "The remaining notes are on the crystal's structure and ground state.", "In our tests on five chlorides and bromides, the gap in r²SCAN with a U was up to 1.5 eV too narrow.", "r²SCAN+U+rVV10 can choose the wrong magnetic order, or give one to a crystal that really has none."], "caution": "Some of these results are doubtful; see the notes after them.", "structure": {"cell": {"a": 6.132, "c": 26.536}, "sites": [["Rb", "3a", 0, 0, 0], ["Co", "6c", 0, 0, 0.242], ["Cr", "3b", 0, 0, 0.5], ["Cl", "6c", 0, 0, 0.325], ["Cl", "18f", 0.024, 0.325, 0.5515]], "relaxed_in": "r²SCAN+U+rVV10 (U = 2.3 eV on Co and 1 eV on Cr)", "starting_structure": "a calculated one from the Alexandria database"}, "values": {"electron_mass_mₑ": 26, "electron_masses_by_direction_mₑ": {"in the ab plane": 19, "along c": "over 50"}, "electron_density_of_states_mass_mₑ": 13, "effective_density_of_conduction_states_at_300_K_per_cm3": 1.1e+21, "conduction_bottom_at": "zone-boundary point k = (0, 0.5, 1)", "distance_to_the_next_conduction_band_of_its_spin_eV": 0.0, "distance_to_the_conduction_bottom_of_the_other_spin_eV": 1.31, "hole_mass_mₑ": 7.1, "hole_masses_by_direction_mₑ": {"in the ab plane": 5.1, "along c": 33}, "hole_density_of_states_mass_mₑ": 7.4, "effective_density_of_valence_states_at_300_K_per_cm3": 5.1e+20, "valence_top_at": "near k = (0.36, 0.33, 0.01)", "distance_to_the_next_valence_band_of_its_spin_eV": 0.0, "distance_to_the_valence_top_of_the_other_spin_eV": 0.08}, "ground_state": {"method": "r²SCAN+U+rVV10", "program": "dft", "energy_above_hull_meV_per_atom": 74, "magnetic_order": "ferrimagnetic", "kind_of_order_is_decided_in_this_method": false}, "notes_on_the_results": {"notes": ["Electrons, whose edge lies at the zone-boundary point k = (0, 0.5, 1): 19.2 mₑ in the ab plane and 76 along c, with a harmonic mean of 25.6. Their density-of-states mass, that of one band with both spins which would hold as many carriers as all their valleys do, is 12.8 mₑ. At the edge's own wavevector, the next band of its spin lies 0.08 eV higher. Among the states within 0.1 eV of the edge, that vertical distance falls to zero. The other spin's edge lies about 1.31 eV higher.", "The remaining notes are on the crystal's structure and ground state.", "The magnetic order is undecided, since the lowest states are too close to rank with confidence."], "on_the_method": {"known_error": "We have no test on magnets or on bands as narrow as its electrons' and holes', whose masses depend strongly on the functional and the U, and whose real carriers often hop as small polarons."}}, "run_times": {"this_property": ["r²SCAN+U+rVV10 single point with band energies, 5 runs (12 atoms, 196 k-points, spin-polarised): from 19 s (bands at 1 k-point) to 38 s (bands at 248 k-points) on 16 vCPUs, summing to 2.5 min.", "BoltzTraP2, band interpolation and Boltzmann transport (12 atoms, 9 bands, 247 irreducible k-points): 4 s on 4 vCPUs (AMD EPYC).", "Together these used 41 vCPU-minutes."]}}